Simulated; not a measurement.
{"formula": "ZnAs2", "space_group": "P2_1/c", "property": "relaxed structure and ground state", "method": {"name": "BEEF-vdW", "program": "VASP 6.6.1", "in_general": "The crystal is relaxed with density functional theory in VASP, a plane-wave PAW code, using BEEF-vdW, a nonlocal van der Waals functional that was trained on molecules, solids and surfaces, with spin. DFT starts from a learned potential's guess (PET-MAD or PET-OMat) where that lies near the starting structure, and from the starting structure too where the guess goes far. A few collinear magnetic orders are tried wherever a moment survives, and the relaxation keeps the starting symmetry unless such an order lowers it. All this is at 0 K, for perfectly ordered crystals, without zero-point energy, spin–orbit coupling or a Hubbard U. VASP gives the energies, forces and stresses, and our own optimiser moves the atoms and the cell, with the stress corrected for the finite cutoff."}, "structure": {"cell": {"a": 9.462, "b": 7.846, "c": 8.201, "beta": 102.52}, "sites": [["Zn", "4e", 0.0789, 0.2485, 0.3938], ["Zn", "4e", 0.3887, 0.6006, 0.2233], ["As", "4e", 0.0688, 0.7444, 0.8929], ["As", "4e", 0.2377, 0.5123, 0.4339], ["As", "4e", 0.2435, 0.5082, 0.9355], ["As", "4e", 0.3841, 0.5752, 0.7192]], "relaxed_in": "BEEF-vdW", "starting_structure": "a measured one from the Crystallography Open Database", "before_relaxation": {"space_group": "P2_1/c", "cell": {"a": 9.287, "b": 7.691, "c": 8.01, "beta": 102.28}, "sites": [["Zn", "4e", 0.0809, 0.2479, 0.3957], ["Zn", "4e", 0.3925, 0.5963, 0.2207], ["As", "4e", 0.0691, 0.7468, 0.8919], ["As", "4e", 0.2401, 0.513, 0.4345], ["As", "4e", 0.2414, 0.5082, 0.9368], ["As", "4e", 0.3803, 0.5776, 0.7226]]}}, "values": {"volume_Å3_per_atom": 24.76, "density_g_per_cm3": 4.81, "formation_energy_eV_per_atom": -0.154, "band_gap_eV": 0.27, "least_direct_gap_eV": 0.27, "magnetic_order": "none"}, "measured": ["Measured at an unlisted temperature: a = 9.287 Å, b = 7.691 Å, c = 8.010 Å and β = 102.28° (Fleet, Acta Crystallographica B 30, 122, 1974; COD 2106677). The relaxed volume is 6.3% larger. In the measured cell, the relaxed fractional coordinates put every atom within 0.06 Å of its measured place."], "notes_on_the_results": {"notes": ["Relaxed ZnAs₂: space group P2_1/c, 24 atoms in the primitive cell, 24.76 Å³ per atom, 4.81 g/cm³", "Neighbours: Zn1 has 4 As (2 at 2.46, 1 at 2.52 and 1 at 2.54 Å) [ZnAs₄ tetrahedron]. Zn2 has 4 As (1 at 2.51, 1 at 2.54 and 2 at 2.56 Å) [ZnAs₄ tetrahedron, angles 105 to 124°]. As1 has 2 As at 2.46 and 2.47 Å and 2 Zn at 2.46 Å. As2 has 2 As at 2.47 and 2.50 Å and 2 Zn at 2.54 and 2.56 Å. As3 has 2 As at 2.46 and 2.49 Å and 2 Zn at 2.52 and 2.56 Å. As4 has 2 As at 2.49 and 2.50 Å and 2 Zn at 2.51 and 2.54 Å.", "Formation energy: −0.154 eV per atom, from hcp Zn (space group P6_3/mmc) and grey As (space group R-3m).", "Magnetism: no moments survive from a start with parallel spins.", "Band gap (BEEF-vdW): 0.27 eV, direct, at Γ."]}, "run_times": {"this_calculation": ["The learned potential PET-MAD, first guess at the structure, which DFT may not use (24 atoms): 23 s on 4 vCPUs (AMD EPYC).", "VASP, BEEF-vdW single point, 3 runs (24 atoms): from 3.9 min (12 k-points, spin-polarised, light settings) to 7.3 min (48 k-points) on 32 vCPUs (AMD EPYC), summing to 17 min.", "The learned potential PET-OMat, finite-difference Hessian to precondition DFT's relaxation (24 atoms): 10 s on 4 vCPUs (AMD EPYC).", "VASP, BEEF-vdW relaxation (24 atoms, 3×3×3 k-mesh, 4 steps): 15 min on 32 vCPUs (AMD EPYC).", "VASP, BEEF-vdW single point with band energies (24 atoms, 36 k-points, bands at 114 k-points): 22 min on 32 vCPUs (AMD EPYC).", "Together these used 29 vCPU-hours."]}}